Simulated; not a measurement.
{"material": "Pm-3m LaZn(110) on Fm-3m NbN(100)", "family": "joints between two conductors", "design": {"substrate": "NbN", "film": "LaZn", "fit": 1}, "method": "One abrupt interface between two stoichiometric slabs in vacuum, at 0 K, with the film strained to the substrate. Indices are on the axes of each space group's standard setting. Each crystal was relaxed beforehand in r²SCAN+rVV10 in VASP. The learned potential PET-MAD ranked its faces and endings, and with D3 chose the arrangement, and but for magnetic metals and some other magnets set the film's thinning and inner displacements and each slab's far face, which DFT holds as they are. r²SCAN+rVV10 in our DFT code (PAW, 480 eV, dipole correction) relaxed up to 6 Å on each side of the interface, and the same atoms of each slab alone, for up to three pairs of endings. The values are those of the pair with the highest work of separation less the cost of its two cuts, which is the potential's less what the bare slabs gain in DFT.", "check_against_measurements": {"summary": "The works were compared with published values for 30 pairs. The 6 pairs of solid elements, whose values rest on estimated surface energies, were 0.27 J/m² off (root mean square), but the 24 of a metal on a carbide, nitride or boride, mostly measured as liquid drops and then raised by 28% (the median by which the solid metals' calculated surface energies exceed their liquids' measured surface tensions), were 1.3 J/m² too high on average, and their differences hardly beat predicting none (1.15 against 1.26 J/m²). The work functions of 41 faces, nearly all of elements, were 0.31 eV off, and 0.11 eV too low on average. Works between other compounds, and the distance, are unchecked. About a fifth of the library was added after this comparison: most of its magnets, ordered alloys and semimetals, every crystal of over 24 atoms, and those with Pr, Nd or a noble gas.", "properties": {"work of separation": {"bar": "missed, with an error in a change of 1.18 J/m², against a bar of 0.45 and 1.44 for predicting no change", "least_change_taken_as_resolved": "1.45 J/m²"}, "contact potential": {"bar": "missed, with an error in a change of 0.41 eV, against a bar of 0.30 and 0.82 for predicting no change", "least_change_taken_as_resolved": "0.45 eV"}}}, "warnings": ["Nothing tests how far the two crystals would react in time, or whether this interface could be grown. Other faces, endings or oxygen contents can give very different values."], "substrate": {"formula": "NbN", "space_group": "Fm-3m", "lattice_lengths_A": [4.404, 4.404, 4.404], "face": "(100)", "cells_in_the_ending": 1, "outer_planes_before_relaxing": "NbN, NbN at 2.2 Å", "on_the_relaxed_bare_face": "each element's outermost atom lies at a depth of 0.0 Å for N and 0.4 Å for Nb", "bare_work_function_eV": 3.09}, "film": {"formula": "LaZn", "space_group": "Pm-3m", "lattice_lengths_A": [3.736, 3.736, 3.736], "face": "(110)", "cells_in_the_ending": 1, "outer_planes_before_relaxing": "LaZn, LaZn at 2.6 Å", "on_the_relaxed_bare_face": "each element's outermost atom lies at a depth of 0.0 Å for La and 0.3 Å for Zn", "note": "The lattice lengths are the unstrained crystal's, and the bare levels the strained film's.", "bare_work_function_eV": 3.08}, "fit": "3 cells of LaZn(110) on 6 of NbN(100), with [1-11] along [011], in 58.2 Å² and 102 atoms; the film is strained by +2.1% and −3.8% in the plane and +0.7% along its normal", "values": {"work_of_separation_J_per_m2": 1.99, "shortest_distance_across_A": 2.19, "contact_potential_eV": -0.01}, "standard_errors": {}, "definitions": {"work_of_separation_J_per_m2": "The energy to part the interface into two relaxed slabs, with the film still strained.", "shortest_distance_across_A": "The shortest distance between an atom of the substrate and one of the film.", "contact_potential_eV": "The film's work function less the substrate's, on the bare faces that join."}, "search": ["the learned potential PET-MAD, with D3's dispersion, relaxed 32 placings, and has a work of separation of 2.00 J/m² for this one", "NbN ends, before relaxing and in one cell of its face, in NbN, NbN at 2.2 Å", "LaZn ends, before relaxing and in one cell of its face, in LaZn, LaZn at 2.6 Å"], "other_endings": [], "bonding": "shortest distance across 2.19 Å (Zn–N, the film's atom first); contacts within 1.17 times their covalent radii and 0.7 Å of both atoms' shortest: Zn–N 3.4 per nm² at 2.19–2.25 Å, La–N 6.9 per nm² at 2.55–2.95 Å, Zn–Nb 5.2 per nm² at 2.86–3.06 Å, La–Nb 3.4 per nm² at 3.16–3.19 Å", "structure": {"cell_A": [[6.229, 0.0, 0.0], [0.0, 9.343, 0.0], [0.0, 0.0, 38.4]], "symbols": "Nb N Nb N Nb N Nb N Nb N Nb N Nb N Nb N Nb N Nb N Nb N Nb N Nb N Nb N Nb N Nb N Nb N Nb N Nb N Nb N Nb N Nb N Nb N Nb N Nb N Nb N Nb N Nb N Nb N Nb N Nb N Nb N Nb N Nb N Nb N Nb N La Zn La Zn La Zn La Zn La Zn La Zn La Zn La Zn La Zn La Zn La Zn La Zn La Zn La Zn La Zn", "substrate_atoms": 72, "positions_from_the_learned_potential_A": [[1.56, 1.56, 7.31], [0.01, 0.0, 7.04], [0.0, 0.0, 9.24], [1.56, 1.56, 9.42], [1.56, 1.56, 11.59], [0.0, -0.0, 11.59], [0.08, 0.28, 13.72], [1.58, 1.91, 13.79], [1.6, 1.59, 15.97], [6.13, 0.15, 15.93], [0.08, 0.17, 18.13], [1.53, 1.77, 18.14], [1.56, 4.67, 7.31], [0.01, 3.12, 7.04], [0.0, 3.12, 9.24], [1.56, 4.67, 9.42], [1.56, 4.67, 11.59], [0.0, 3.11, 11.59], [6.13, 3.27, 13.68], [1.51, 4.89, 13.84], [1.48, 4.8, 16.14], [6.22, 3.2, 15.93], [6.13, 3.28, 18.14], [1.51, 4.78, 18.36], [1.56, 7.79, 7.31], [0.01, 6.23, 7.04], [0.0, 6.23, 9.24], [1.56, 7.79, 9.42], [1.56, 7.79, 11.59], [0.0, 6.23, 11.59], [6.12, 6.46, 13.73], [1.53, 7.92, 13.86], [1.55, 8.03, 16.14], [0.07, 6.4, 15.93], [6.18, 6.33, 18.13], [1.56, 7.92, 18.31], [4.68, 1.56, 7.31], [3.12, 0.0, 7.04], [3.12, 0.0, 9.24], [4.67, 1.56, 9.42], [4.67, 1.56, 11.59], [3.11, -0.0, 11.59], [2.97, 0.22, 13.73], [4.6, 1.71, 13.89], [4.58, 1.73, 16.16], [3.2, 0.07, 15.93], [3.07, 0.21, 18.13], [4.66, 1.68, 18.37], [4.68, 4.67, 7.31], [3.12, 3.12, 7.04], [3.12, 3.12, 9.24], [4.67, 4.67, 9.42], [4.67, 4.67, 11.59], [3.11, 3.11, 11.59], [3.16, 3.4, 13.68], [4.7, 4.87, 13.89], [4.7, 4.87, 16.13], [3.08, 3.31, 15.94], [3.11, 3.3, 18.17], [4.63, 4.84, 18.34], [4.68, 7.79, 7.31], [3.12, 6.23, 7.04], [3.12, 6.23, 9.24], [4.67, 7.79, 9.42], [4.67, 7.79, 11.59], [3.11, 6.23, 11.59], [3.2, 6.42, 13.72], [4.66, 8.14, 13.74], [4.66, 7.79, 15.9], [3.02, 6.34, 15.93], [3.08, 6.34, 18.13], [4.66, 7.94, 18.05], [2.69, 8.21, 31.36], [5.81, 8.21, 31.14], [4.75, 6.65, 28.6], [3.71, 0.43, 28.86], [2.67, 8.22, 26.06], [5.78, 8.22, 26.06], [4.8, 6.88, 23.16], [3.8, 0.41, 23.61], [1.72, 8.02, 20.84], [4.82, 7.88, 20.18], [4.77, 1.98, 31.36], [1.65, 1.98, 31.14], [0.6, 0.42, 28.6], [5.79, 3.55, 28.86], [4.75, 1.99, 26.06], [1.63, 1.99, 26.06], [0.8, 0.78, 23.3], [6.03, 3.71, 23.5], [4.63, 1.67, 20.9], [1.55, 1.75, 20.27], [0.62, 5.1, 31.36], [3.73, 5.09, 31.14], [2.67, 3.54, 28.6], [1.64, 6.66, 28.86], [0.59, 5.11, 26.06], [3.71, 5.11, 26.06], [3.02, 3.69, 23.36], [1.66, 6.6, 23.61], [1.25, 4.76, 20.9], [4.32, 5.1, 20.51]], "relaxed_positions_A": [[1.56, 1.56, 7.31], [0.01, 0.0, 7.04], [0.0, 0.0, 9.24], [1.56, 1.56, 9.42], [1.56, 1.56, 11.59], [0.0, 0.0, 11.59], [0.13, -0.08, 13.77], [1.54, 1.67, 13.77], [1.71, 1.52, 15.97], [6.23, 0.11, 15.97], [0.09, -0.04, 18.14], [1.6, 1.66, 18.14], [1.56, 4.67, 7.31], [0.01, 3.12, 7.04], [0.0, 3.12, 9.24], [1.56, 4.67, 9.42], [1.56, 4.67, 11.59], [0.0, 3.11, 11.59], [6.06, 3.13, 13.71], [1.53, 4.63, 13.82], [1.53, 4.74, 16.11], [6.27, 3.09, 15.94], [6.18, 2.98, 18.08], [1.48, 4.67, 18.28], [1.56, 7.79, 7.31], [0.01, 6.23, 7.04], [0.0, 6.23, 9.24], [1.56, 7.79, 9.42], [1.56, 7.79, 11.59], [0.0, 6.23, 11.59], [6.34, 6.36, 13.69], [1.71, 7.72, 13.9], [1.52, 7.76, 16.14], [-0.01, 6.17, 15.91], [6.31, 6.42, 18.12], [1.71, 7.74, 18.35], [4.68, 1.56, 7.31], [3.12, 0.0, 7.04], [3.12, 0.0, 9.24], [4.67, 1.56, 9.42], [4.67, 1.56, 11.59], [3.11, 0.0, 11.59], [3.02, 0.03, 13.72], [4.69, 1.45, 13.84], [4.55, 1.58, 16.08], [3.18, -0.14, 15.95], [3.0, 0.08, 18.12], [4.62, 1.52, 18.31], [4.68, 4.67, 7.31], [3.12, 3.12, 7.04], [3.12, 3.12, 9.24], [4.67, 4.67, 9.42], [4.67, 4.67, 11.59], [3.11, 3.11, 11.59], [3.24, 3.17, 13.72], [4.76, 4.77, 13.9], [4.69, 4.65, 16.19], [3.06, 3.2, 15.98], [3.2, 3.34, 18.19], [4.93, 4.68, 18.41], [4.68, 7.79, 7.31], [3.12, 6.23, 7.04], [3.12, 6.23, 9.24], [4.67, 7.79, 9.42], [4.67, 7.79, 11.59], [3.11, 6.23, 11.59], [3.16, 6.11, 13.72], [4.66, 7.81, 13.8], [4.82, 7.77, 16.03], [3.14, 6.26, 16.02], [3.26, 6.04, 18.21], [4.66, 7.81, 18.23], [2.34, 7.79, 31.34], [5.45, 7.79, 31.12], [4.39, 6.23, 28.58], [3.36, 0.01, 28.84], [2.31, 7.8, 26.03], [5.43, 7.8, 26.03], [4.43, 6.32, 23.35], [3.31, 0.01, 23.52], [1.92, 7.84, 20.89], [5.07, 7.57, 20.43], [4.41, 1.56, 31.34], [1.3, 1.56, 31.12], [0.24, 0.0, 28.58], [5.44, 3.13, 28.84], [4.39, 1.57, 26.03], [1.28, 1.57, 26.03], [0.2, 0.02, 23.22], [5.4, 3.25, 23.47], [4.54, 1.49, 20.86], [1.4, 1.57, 20.32], [0.26, 4.68, 31.34], [3.38, 4.67, 31.12], [2.32, 3.12, 28.58], [1.28, 6.24, 28.84], [0.24, 4.69, 26.03], [3.35, 4.69, 26.03], [2.29, 3.07, 23.28], [1.32, 6.15, 23.52], [0.54, 4.67, 20.71], [3.56, 4.78, 20.87]], "largest_force_eV_per_A": 0.062}, "run_times": ["structure search with the learned potential PET-MAD and D3 (102 atoms): 146 s on 16 vCPUs (Intel Xeon).", "r²SCAN+rVV10 relaxation of a slab in our DFT code, 5 runs (72 to 102 atoms): 104 to 990 s each on 16 vCPUs (AMD EPYC, Intel Xeon).", "r²SCAN+rVV10 single point of a slab in our DFT code, 2 runs (72 to 102 atoms): 47 to 262 s each on 16 vCPUs (AMD EPYC).", "r²SCAN+rVV10 relaxation of a slab in our DFT code (30 atoms): 77 s on 16 vCPUs (AMD EPYC).", "r²SCAN+rVV10 single point of a slab in our DFT code (30 atoms): 96 s on 16 vCPUs (AMD EPYC)."]}